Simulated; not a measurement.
{"formula": "CaSc2S4", "space_group": "Cmcm", "property": "electronic permittivity and Born charges", "method": {"name": "HSE06 perturbation theory, with the ions held, on the structure from r²SCAN", "program": "dft", "known_error": "In our tests of HSE06 on 19 crystals without moments, the electronic permittivity was typically 2% from the measured one, and at worst 35% too low."}, "notes": ["The indices and the reflectance, at normal incidence, hold well below the gap and above the vibrations, and the polarisability is by Clausius and Mossotti's relation. A single permittivity is a mean over directions, and the single index and the reflectance follow from the mean electronic permittivity. The principal indices are listed lowest first, and the birefringence is their spread.", "Tensors have x along a and y in the plane of a and b, and a Born tensor is that of the atom at its site's listed position, with a row for each direction of the field. An element's sites are numbered in the structure's order.", "The structure's stability wasn't tested in HSE06.", "The remaining notes are on the crystal's structure and ground state.", "The gap in r²SCAN is typically 20 to 30% too narrow, by our tests."], "caution": "Some of these results are doubtful; see the notes after them.", "values": {"electronic_permittivity": 6.26, "refractive_index": 2.5, "principal_refractive_indices": [2.487, 2.489, 2.531], "birefringence": 0.045, "reflectance_below_the_gap": 0.184, "electronic_polarisability_Å3_per_formula_unit": 22.1, "electronic_permittivity_tensor": [[6.41, 0, 0], [0, 6.19, 0], [0, 0, 6.18]], "born_charges_e": [{"site": "Ca", "mean": 2.63, "tensor": [[2.51, 0, 0], [0, 2.8, 0], [0, 0, 2.58]]}, {"site": "Sc", "mean": 3.88, "tensor": [[4.22, 0, 0], [0, 3.71, 0.3], [0, 0.5, 3.7]]}, {"site": "S1", "mean": -2.78, "tensor": [[-3.58, 0, 0], [0, -2.93, 0.76], [0, 0.79, -1.84]]}, {"site": "S2", "mean": -2.64, "tensor": [[-1.59, 0, 0], [0, -2.34, 0], [0, 0, -3.99]]}, {"site": "S3", "mean": -2.48, "tensor": [[-2.89, 0, 0], [0, -2.47, -0.05], [0, -0.09, -2.08]]}]}, "structure": {"cell": {"a": 3.73, "b": 12.241, "c": 12.747}, "sites": [["Ca", "4c", 0, 0.1123, 0.25], ["Sc", "8f", 0, 0.3657, 0.069], ["S", "4a", 0, 0, 0], ["S", "4c", 0, 0.4468, 0.25], ["S", "8f", 0, 0.2704, 0.6138]], "relaxed_in": "r²SCAN", "starting_structure": "a calculated one from the Alexandria database"}, "ground_state": {"method": "r²SCAN", "program": "dft", "energy_above_hull_meV_per_atom": 10, "magnetic_order": "none"}, "notes_on_the_results": {"notes": ["Those differ slightly, which adds to the error of any difference between the runs, and can by itself fail a check.", "The field's k-mesh was a little too coarse. So HSE06's response is corrected by two thirds of the change that r²SCAN shows from that mesh to a converged one, since HSE06's electronic permittivity changed by about that share in our tests. Uncorrected, the mean electronic permittivity is 6.16.", "Where the gap without exact exchange is narrow or closed, as it is here, HSE06's electronic permittivity can be far off.", "The remaining notes are on the crystal's structure and ground state.", "The crystal lies 10 meV per atom above another structure of this formula, a measured one (COD 2106988) in space group Pnma."]}, "run_times": {"this_property": ["HSE06 single point (14 atoms, 20 k-points): 23 s on 16 vCPUs (Intel Xeon).", "HSE06 DFPT permittivity and Born charges with their ground state (14 atoms, 20 k-points): 19 min on 16 vCPUs (Intel Xeon).", "r²SCAN DFPT permittivity and Born charges with their ground state (14 atoms, 20 k-points): 53 s on 16 vCPUs (Intel Xeon).", "r²SCAN DFPT permittivity and Born charges with their ground state (14 atoms, 80 k-points, further k-points of its own for the field's response): 27 s on 16 vCPUs (Intel Xeon).", "Together these used 5.6 vCPU-hours."]}}